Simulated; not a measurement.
{"formula": "Ta3V3Rh2", "space_group": "R32", "property": "electric field gradients and quadrupole couplings", "method": {"name": "r²SCAN", "program": "dft", "known_error": "In our tests on 74 crystals, 83 quadrupole couplings of various elements lay typically 10% from the measured ones, and within 25% four times in five, though small ones can be far off."}, "notes": ["The gradients are for atoms at rest. Vzz is the tensor's principal value of largest size. A coupling is the size of eQVzz/h, for the isotope's tabulated quadrupole moment Q (Stone, IAEA, INDC(NDS)-0833, 2021).", "Spin–orbit coupling is left out, which can move the gradients at and beside Ta. In our tests it moved some heavy elements' by next to nothing, and Bi's in Bi₂Se₃ by over half."], "caution": "Some of these results are doubtful; see the notes after them.", "values": {"sites": {"Ta": {"Vzz_1e21_V_per_m2": 22.5, "asymmetry": 0.02, "isotope": "181Ta", "quadrupole_coupling_size_MHz": 1722, "highest_NQR_line_MHz": 369}, "V": {"Vzz_1e21_V_per_m2": 0.52, "asymmetry": 0.38, "Vzz_axis": "at 30° to its shortest bond (to Ta)", "isotope": "51V", "quadrupole_coupling_size_MHz": 0.659, "highest_NQR_line_MHz": 0.139}, "Rh": {"Vzz_1e21_V_per_m2": 0.08, "asymmetry": 0.0}}}, "structure": {"cell": {"a": 6.997, "c": 8.612}, "sites": [["Ta", "9d", 0.2533, 0, 0], ["V", "9e", 0.7534, 0, 0.5], ["Rh", "6c", 0, 0, 0.2515]], "relaxed_in": "r²SCAN", "starting_structure": "a calculated one from the Open Quantum Materials Database"}, "ground_state": {"method": "r²SCAN", "program": "dft", "energy_above_hull_meV_per_atom": 26, "magnetic_order": "none"}, "notes_on_the_results": {"notes": ["By Löwdin's projections, V's d orbitals hold 3.92 electrons, and dxy + dx²−y² − (dxz + dyz)/2 − dz² is −0.29, with z along the axis of Vzz. These counts move charge from anions to cations, so they compare only between sites with like neighbours, and to about 0.03 electron. A positive imbalance makes Vzz more positive, but uneven p orbitals, which aren't counted, often outweigh it.", "At Ta and Rh, a coarser mesh of k-points may change the gradient by up to a quarter, or by 0.04 × 10²¹ V/m² where it is small."]}, "run_times": {"this_property": ["r²SCAN single point with electric field gradients (8 atoms, 3,456 k-points): 30 s on 16 vCPUs (AMD EPYC).", "r²SCAN single point with electric field gradients (8 atoms, 1,458 k-points): 49 s on 4 vCPUs (AMD EPYC).", "r²SCAN single point (8 atoms, 686 k-points): 40 s on 4 vCPUs (AMD EPYC).", "Together these used 14 vCPU-minutes."]}}